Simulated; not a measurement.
{"formula": "CsXeF7", "space_group": "P2_13", "property": "relaxed structure and formation energy", "method": {"name": "r²SCAN", "program": "dft", "known_error": "On oxides and halides in our tests, it missed measured formation enthalpies by 0.07 eV per atom and volumes by 1% on average. Its competing phases and elements may have used one too. Put on one zero, their energies agreed within 0.13 meV per atom in nine of ten, but about one magnetic run in fifty ended in another state."}, "notes": ["A learned potential took the relaxation's first steps, and DFT finished it. No distortion of lower symmetry was looked for, except any that an order of spins or orbitals brings, so the crystal may be unstable against one.", "The values with spin–orbit coupling rest on a further run, with no atom moved. All the others leave it out.", "The hull is built from a list of measured and predicted phases of these elements, in the same method. Most of those were relaxed by a learned potential and then loosely by DFT, which in a few left the potential's cell as it was.", "A label such as F1 counts that element's sites, in the structure's order.", "Our list of phases has no other structure of this formula, so none was compared.", "The gap of a halide in r²SCAN is typically 25 to 35% too narrow, by our tests.", "With spin–orbit coupling a gap in r²SCAN is usually too narrow, so it needn't be nearer the real one than the gap without."], "caution": "Some of these results are doubtful; see the notes after them.", "values": {"formation_energy_eV_per_atom": -1.308, "energy_above_hull_meV_per_atom": 0, "cohesive_energy_eV_per_atom": 2.07, "band_gap_eV": 4.02, "gap_is_direct": false, "least_direct_gap_eV": 4.04, "density_g_per_cm3": 4.26, "volume_Å3_per_atom": 17.2, "magnetic_order": "none", "formation_energy_with_spin_orbit_eV_per_atom": -1.304, "band_gap_with_spin_orbit_eV": 3.52, "least_direct_gap_with_spin_orbit_eV": 3.52, "dimensions_of_bonding": 3, "is_polar": false, "nearest_neighbours_Å": {"Xe–F": 1.96, "Cs–F": 3.13}, "neighbours": {"Cs": "15 F at 3.13 to 3.45 Å", "Xe": "7 F (3 at 1.96, 3 at 1.99 and 1 at 2.08 Å)", "F1": "1 Xe at 2.08 Å and 3 Cs at 3.31 Å", "F2": "1 Xe at 1.96 Å and 2 Cs at 3.23 and 3.45 Å", "F3": "1 Xe at 1.99 Å and 2 Cs at 3.13 and 3.43 Å"}, "lowest_mixture_of_other_formulas": [{"formula": "XeF6", "space_group": "P2_1/c", "share_of_atoms": 0.778, "formation_energy_eV_per_atom": -0.705, "structure_is_from": "the Materials Project"}, {"formula": "CsF", "space_group": "Fm-3m", "share_of_atoms": 0.222, "formation_energy_eV_per_atom": -2.856, "structure_is_from": "the Materials Project"}], "energy_above_that_mixture_meV_per_atom": -125}, "structure": {"cell": {"a": 8.523}, "sites": [["Cs", "4a", 0.1008, 0.1008, 0.1008], ["Xe", "4a", 0.4024, 0.4024, 0.4024], ["F", "4a", 0.5432, 0.5432, 0.5432], ["F", "12b", 0.0868, 0.8208, 0.8464], ["F", "12b", 0.1082, 0.6986, 0.113]], "relaxed_in": "r²SCAN", "before_relaxation": {"source": "a calculated one from the Materials Project", "space_group": "P2_13", "cell": {"a": 8.519}, "sites": [["Cs", "4a", 0.1013, 0.1013, 0.1013], ["Xe", "4a", 0.4018, 0.4018, 0.4018], ["F", "4a", 0.5451, 0.5451, 0.5451], ["F", "12b", 0.0869, 0.8296, 0.8441], ["F", "12b", 0.1095, 0.6997, 0.1198]]}}, "notes_on_the_results": {"notes": ["The formation energy is relative to bcc Cs, Xe atoms and F₂ molecules.", "The relaxed crystal is itself among the listed phases, one from the Materials Project, and the Materials Project or the COD lists a sample in its space group.", "No moments survive from a start with parallel spins.", "The band gap is indirect, from X to a point near k = (0.4, 0.33, 0.33). The least direct gap lies at a point near k = (0.3, 0.3, 0.2). Here k is in the reciprocal axes of the conventional cell.", "Its band edges weren't searched for again with spin–orbit coupling, so its gap with that may be too wide."]}, "run_times": {"relaxation_and_ground_state": ["The learned potential PET-MAD, first guess at the structure, which DFT may not use (36 atoms): 12 s on 4 vCPUs (Intel Xeon).", "r²SCAN single point, 3 runs (36 atoms): from 16 s (3×3×3 k-mesh) to 36 s (3×3×3 k-mesh, spin-polarised) on 4 vCPUs (AMD EPYC), summing to 86 s.", "r²SCAN relaxation (36 atoms, 3×3×3 k-mesh, 6 steps): 16 s on 16 vCPUs (AMD EPYC).", "r²SCAN single point with band energies, 2 runs (36 atoms, 3×3×3 k-mesh): 28 s (bands at 33 k-points) and 47 s (bands at 58 k-points) on 16 vCPUs (AMD EPYC).", "r²SCAN+SOC single point with band energies, 2 runs (36 atoms, 3×3×3 k-mesh, bands at 11 k-points): 45 s to 2.3 min each on 16 vCPUs.", "Together these used 80 vCPU-minutes."]}}